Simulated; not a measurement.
{"formula": "HfTi2Ni4As4", "space_group": "Pm", "property": "electric field gradients and quadrupole couplings", "method": {"name": "r²SCAN", "program": "our DFT code", "known_error": "In our tests on 74 crystals, 83 quadrupole couplings of various elements lay typically 10% from the measured ones, and within 25% four times in five, though small ones can be far off."}, "notes": ["The gradients are for atoms at rest. Vzz is the tensor's principal value of largest size. A coupling is the size of eQVzz/h, for the isotope's tabulated quadrupole moment Q (Stone, IAEA, INDC(NDS)-0833, 2021). A site's number counts its element's sites in the structure's order.", "Spin–orbit coupling is left out, which can move the gradients at and beside Hf. In our tests it moved some heavy elements' by next to nothing, and Bi's in Bi₂Se₃ by over half.", "The gradient at Ni1, Ni2, Ni3 and Ni4 is less sure than the known error says. In our repeats of gradients over 0.3 × 10²¹ V/m² that passed our other checks, our DFT code's and VASP's sizes differed by over a quarter at 17 of 48 sites of Ni and 12 of 44 of Ir, against 4% of all others."], "caution": "Some of these results are doubtful; see the notes after them.", "values": {"sites": {"Hf": {"Vzz_1e21_V_per_m2": -13.3, "asymmetry": 0.89, "isotope": "177Hf", "quadrupole_coupling_size_MHz": 1086, "highest_NQR_line_MHz": 213}, "Ti1": {"Vzz_1e21_V_per_m2": -2.29, "asymmetry": 0.13, "isotope": "49Ti", "quadrupole_coupling_size_MHz": 13.7, "highest_NQR_line_MHz": 2.93}, "Ti2": {"Vzz_1e21_V_per_m2": -2.01, "asymmetry": 0.46, "isotope": "49Ti", "quadrupole_coupling_size_MHz": 12.0, "highest_NQR_line_MHz": 2.52}, "Ni1": {"Vzz_1e21_V_per_m2": 1.79, "asymmetry": 0.4, "isotope": "61Ni", "quadrupole_coupling_size_MHz": 7.01, "highest_NQR_line_MHz": 3.6}, "Ni2": {"Vzz_1e21_V_per_m2": 2.91, "asymmetry": 0.04, "isotope": "61Ni", "quadrupole_coupling_size_MHz": 11.4, "highest_NQR_line_MHz": 5.71}, "Ni3": {"Vzz_1e21_V_per_m2": -1.44, "asymmetry": 0.96, "isotope": "61Ni", "quadrupole_coupling_size_MHz": 5.62, "highest_NQR_line_MHz": 3.21}, "Ni4": {"Vzz_1e21_V_per_m2": -1.17, "asymmetry": 0.78, "isotope": "61Ni", "quadrupole_coupling_size_MHz": 4.59, "highest_NQR_line_MHz": 2.51}, "As1": {"Vzz_1e21_V_per_m2": 9.19, "asymmetry": 0.17, "Vzz_axis": "towards a neighbouring Ni", "isotope": "75As", "quadrupole_coupling_size_MHz": 69.1, "highest_NQR_line_MHz": 34.7}, "As2": {"Vzz_1e21_V_per_m2": 3.47, "asymmetry": 0.83, "Vzz_axis": "at 27° to its shortest bond (to Ni)", "isotope": "75As", "quadrupole_coupling_size_MHz": 26.1, "highest_NQR_line_MHz": 14.5}, "As3": {"Vzz_1e21_V_per_m2": 3.82, "asymmetry": 0.81, "Vzz_axis": "at 62° to its shortest bond (to Ni)", "isotope": "75As", "quadrupole_coupling_size_MHz": 28.7, "highest_NQR_line_MHz": 15.9}, "As4": {"Vzz_1e21_V_per_m2": -12.3, "asymmetry": 0.94, "Vzz_axis": "towards a neighbouring Ti", "isotope": "75As", "quadrupole_coupling_size_MHz": 92.3, "highest_NQR_line_MHz": 52.5}}}, "structure": {"cell": {"a": 6.206, "b": 3.721, "c": 7.096, "beta": 90.11}, "sites": [["Hf", "1a", 0, 0, 0], ["Ti", "1b", 0.0615, 0.5, 0.3761], ["Ti", "1b", 0.5503, 0.5, 0.5032], ["Ni", "1a", 0.3824, 0, 0.2493], ["Ni", "1a", 0.8954, 0, 0.629], ["Ni", "1b", 0.1505, 0.5, 0.7457], ["Ni", "1b", 0.6753, 0.5, 0.1292], ["As", "1a", 0.2786, 0, 0.5778], ["As", "1a", 0.7663, 0, 0.3195], ["As", "1b", 0.3021, 0.5, 0.0613], ["As", "1b", 0.7547, 0.5, 0.8048]], "relaxed_in": "r²SCAN", "starting_structure": "a calculated one from the Open Quantum Materials Database"}, "ground_state": {"method": "r²SCAN", "program": "our DFT code", "energy_above_hull_meV_per_atom": 0, "magnetic_order": "none"}, "notes_on_the_results": {"notes": ["By Löwdin's projections, As1's p orbital along the axis of Vzz holds 1.26 electrons, and the two across it 1.35 each on average; As3's p orbital along the axis of Vzz holds 1.29 electrons, and the two across it 1.32 each on average; As4's p orbital along the axis of Vzz holds 1.36 electrons, and the two across it 1.25 each on average. These counts move charge from anions to cations, so they compare only between sites with like neighbours, and to about 0.03 electron. In our tests an imbalance of under 0.2 electron followed the gradient poorly.", "At Hf, Ti1, Ti2, Ni1, Ni2, Ni3 and Ni4, a coarser mesh of k-points may change the gradient by up to a quarter, or by 0.04 × 10²¹ V/m² where it is small.", "Where the asymmetry is near 1, Vzz's sign and axis say little."]}, "run_times": {"this_property": ["Our DFT code, r²SCAN single point with electric field gradients, 2 runs (11 atoms): 28 s (512 k-points) and 59 s (1,080 k-points) on 16 vCPUs (AMD EPYC).", "Our DFT code, r²SCAN single point (11 atoms, 512 k-points): 41 s on 16 vCPUs (AMD EPYC).", "Together these used 34 vCPU-minutes."]}}